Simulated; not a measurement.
{"formula": "HfAlB4", "space_group": "P6/mmm", "property": "electric field gradients and quadrupole couplings", "method": {"name": "r²SCAN", "program": "dft", "known_error": "In our tests on 74 crystals, 83 quadrupole couplings of various elements lay typically 10% from the measured ones, and within 25% four times in five, though small ones can be far off."}, "notes": ["The gradients are for atoms at rest. Vzz is the tensor's principal value of largest size. A coupling is the size of eQVzz/h, for the isotope's tabulated quadrupole moment Q (Stone, IAEA, INDC(NDS)-0833, 2021).", "Spin–orbit coupling is left out, which can move the gradients at and beside Hf. In our tests it moved some heavy elements' by next to nothing, and Bi's in Bi₂Se₃ by over half."], "caution": "Some of these results are doubtful; see the notes after them.", "values": {"sites": {"Hf": {"Vzz_1e21_V_per_m2": 8.28, "asymmetry": 0.0, "isotope": "177Hf", "quadrupole_coupling_size_MHz": 675, "highest_NQR_line_MHz": 145}, "Al": {"Vzz_1e21_V_per_m2": 0.6, "asymmetry": 0.0, "Vzz_axis": "along c", "isotope": "27Al", "quadrupole_coupling_size_MHz": 2.14, "highest_NQR_line_MHz": 0.641}, "B": {"Vzz_1e21_V_per_m2": 0.62, "asymmetry": 0.0, "isotope": "11B", "quadrupole_coupling_size_MHz": 0.608, "highest_NQR_line_MHz": 0.304}}}, "structure": {"cell": {"a": 3.042, "c": 6.893}, "sites": [["Hf", "1a", 0, 0, 0], ["Al", "1b", 0, 0, 0.5], ["B", "4h", "1/3", "2/3", 0.2654]], "relaxed_in": "r²SCAN", "starting_structure": "a calculated one from the Open Quantum Materials Database"}, "ground_state": {"method": "r²SCAN", "program": "dft", "energy_above_hull_meV_per_atom": 91, "magnetic_order": "none"}, "notes_on_the_results": {"notes": ["By Löwdin's projections, Al's p orbital along the axis of Vzz holds 0.42 electrons, and the two across it 0.50 each on average. These counts move charge from anions to cations, so they compare only between sites with like neighbours, and to about 0.03 electron. In our tests an imbalance of under 0.2 electron followed the gradient poorly.", "At Hf and B, a coarser mesh of k-points may change the gradient by up to a quarter, or by 0.04 × 10²¹ V/m² where it is small."]}, "run_times": {"this_property": ["r²SCAN single point with electric field gradients, 2 runs (6 atoms): 16 s (3,969 k-points) and 29 s (8,748 k-points) on 4 vCPUs (Intel Xeon).", "r²SCAN single point (6 atoms, 1,792 k-points): 14 s on 4 vCPUs (Intel Xeon).", "Together these used 3.9 vCPU-minutes."]}}